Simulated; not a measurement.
{"formula": "CuRh2S4", "space_group": "Fd-3m", "property": "shifts of the vibrations at Γ with pressure", "method": {"name": "harmonic modes at Γ, from force constants by perturbation theory in r²SCAN, in cells with 2% less and more volume, with the shape and atoms relaxed", "program": "The DFT code, with our own scripts for the modes and their slopes", "known_error": "In our only test on a metal, Sb, the slope was nearly twice the measured one, while in 14 insulators without moments, half of 62 measured slopes, all under 10 cm⁻¹ per GPa, were met within 0.4."}, "notes": ["A Grüneisen parameter is −d ln ν/d ln V, and a slope is that times the frequency over the bulk modulus, both at zero pressure and 0 K.", "In our tests, two codes' Grüneisen parameters differed by up to 0.15 for lines above 170 cm⁻¹, and mostly by up to 0.4 for those from 90 to 150, and none under 90 was compared. For a line near 90 cm⁻¹ that pressure softens fast, they were −5.9 and −4.4.", "In our tests on 20 non-magnetic metals in r²SCAN, 1.5 times the k-points along each axis changed the highest line's Grüneisen parameter by 3% or less in 18, and by 10 and 14% in the other two.", "The k-points can move a metal's low modes far: in our tests a denser mesh raised one by half in one metal, and made a large imaginary one real in another."], "caution": "Some of these results are doubtful; see the notes after them.", "values": {"highest_mode_slope_cm-1_per_GPa": 5.6, "highest_mode_gruneisen_parameter": 1.71, "least_gruneisen_parameter_of_modes_from_50_cm-1": 0.0, "modes": [{"frequency_cm-1": 110, "symmetry": "T1u", "allowed_in": "infrared", "gruneisen_parameter": 0.0, "slope_cm-1_per_GPa": 0.0, "kinetic_energy_and_motion": "Rh 46%, Cu 36%, S 18%"}, {"frequency_cm-1": 129, "symmetry": "T2g", "allowed_in": "Raman", "gruneisen_parameter": 2.3, "slope_cm-1_per_GPa": 2.5, "kinetic_energy_and_motion": "Cu 92%"}, {"frequency_cm-1": 137, "symmetry": "T2u", "allowed_in": "neither Raman nor infrared", "gruneisen_parameter": 0.2, "slope_cm-1_per_GPa": 0.2, "kinetic_energy_and_motion": "Rh 80%, S 20%"}, {"frequency_cm-1": 173, "symmetry": "Eu", "allowed_in": "neither Raman nor infrared", "gruneisen_parameter": 0.64, "slope_cm-1_per_GPa": 0.9, "kinetic_energy_and_motion": "Rh 92%"}, {"frequency_cm-1": 177, "symmetry": "T1u", "allowed_in": "infrared", "gruneisen_parameter": 1.85, "slope_cm-1_per_GPa": 2.7, "kinetic_energy_and_motion": "Rh 55%, Cu 43%"}, {"frequency_cm-1": 223, "symmetry": "A2u", "allowed_in": "neither Raman nor infrared", "gruneisen_parameter": 0.89, "slope_cm-1_per_GPa": 1.7, "kinetic_energy_and_motion": "Rh 96%"}, {"frequency_cm-1": 272, "symmetry": "Eg", "allowed_in": "Raman", "gruneisen_parameter": 1.14, "slope_cm-1_per_GPa": 2.6, "kinetic_energy_and_motion": "S 100%; stretches Rh–S"}, {"frequency_cm-1": 275, "symmetry": "T1g", "allowed_in": "neither Raman nor infrared", "gruneisen_parameter": 1.14, "slope_cm-1_per_GPa": 2.6, "kinetic_energy_and_motion": "S 100%; stretches Rh–S"}, {"frequency_cm-1": 293, "symmetry": "T2u", "allowed_in": "neither Raman nor infrared", "gruneisen_parameter": 1.37, "slope_cm-1_per_GPa": 3.4, "kinetic_energy_and_motion": "S 80%, Rh 20%; stretches Rh–S"}, {"frequency_cm-1": 304, "symmetry": "T1u", "allowed_in": "infrared", "gruneisen_parameter": 1.95, "slope_cm-1_per_GPa": 4.9, "kinetic_energy_and_motion": "S 71%, Rh 23%; stretches Rh–S"}, {"frequency_cm-1": 311, "symmetry": "Eu", "allowed_in": "neither Raman nor infrared", "gruneisen_parameter": 1.51, "slope_cm-1_per_GPa": 3.9, "kinetic_energy_and_motion": "S 92%; stretches Rh–S"}, {"frequency_cm-1": 312, "symmetry": "T2g", "allowed_in": "Raman", "gruneisen_parameter": 2.03, "slope_cm-1_per_GPa": 5.3, "kinetic_energy_and_motion": "S 93%"}, {"frequency_cm-1": 335, "symmetry": "T1u", "allowed_in": "infrared", "gruneisen_parameter": 1.74, "slope_cm-1_per_GPa": 4.8, "kinetic_energy_and_motion": "S 75%, Rh 24%; stretches Rh–S"}, {"frequency_cm-1": 354, "symmetry": "A2u", "allowed_in": "neither Raman nor infrared", "gruneisen_parameter": 1.97, "slope_cm-1_per_GPa": 5.8, "kinetic_energy_and_motion": "S 96%; stretches Rh–S and Cu–S"}, {"frequency_cm-1": 363, "symmetry": "T2g", "allowed_in": "Raman", "gruneisen_parameter": 1.45, "slope_cm-1_per_GPa": 4.4, "kinetic_energy_and_motion": "S 99%; stretches Rh–S"}, {"frequency_cm-1": 392, "symmetry": "A1g", "allowed_in": "Raman", "gruneisen_parameter": 1.71, "slope_cm-1_per_GPa": 5.6, "kinetic_energy_and_motion": "S 100%; stretches Cu–S and Rh–S"}], "bulk_modulus_GPa": 120}, "structure": {"origin_choice": 2, "cell": {"a": 9.804}, "sites": [["Cu", "8a", 0.125, 0.125, 0.125], ["Rh", "16d", 0.5, 0.5, 0.5], ["S", "32e", 0.2588, 0.2588, 0.2588]], "relaxed_in": "r²SCAN", "starting_structure": "a measured one from the Crystallography Open Database"}, "ground_state": {"method": "r²SCAN", "program": "dft", "energy_above_hull_meV_per_atom": 0, "magnetic_order": "none"}, "notes_on_the_results": {"notes": ["If it's really a metal, free electrons largely hide the infrared lines.", "A separate calculation of its harmonic spectrum, by frozen waves, found no imaginary mode at its own wavevectors."]}, "run_times": {"this_property": ["r²SCAN relaxation in a fixed cell, 3 runs (14 atoms, 7×7×7 k-mesh): from 7 s (1 step) to 10 s (3 steps) on 16 vCPUs (AMD EPYC), summing to 26 s.", "r²SCAN DFPT Γ-point phonons with their ground state, 3 runs (14 atoms, 7×7×7 k-mesh): 5.3 to 9.1 min each on 16 vCPUs (AMD EPYC), summing to 21 min.", "Together these used 5.8 vCPU-hours."]}}